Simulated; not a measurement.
{"formula": "Ta3MnRu2", "space_group": "Cmmm", "property": "orbital make-up of the electronic states", "method": {"name": "r²SCAN, with Löwdin's projections of the states", "program": "our DFT code", "known_error": "In our tests on 61 crystals, our DFT code and VASP agreed within 0.05 eV on a centre and 1 point on a share nine times in ten, but another choice of orbitals often changes a share by 10 to 60% of itself, and typically moves a centre by 0.1 eV, or by 0.3 for an early metal's d and 0.7 for a metal's p."}, "notes": ["Our DFT code projects the states on free atoms' orbitals, made orthogonal by Löwdin's method, and our own script averages over energy, so counts and shares are approximate.", "A shell's centre is the mean energy of the middle 80% of its filled states, over all its element's atoms, and its marks are the means around their 10% and 90% points. Its count includes its share of the bonds, so a formally empty shell has one too.", "Energies are from the Fermi level, and states are counted down to −12 eV, or −17 for Ta 5d. A shell may have gaps between its marks, so its centre is a mean and needn't be a level. Weight in a distant band can pull a mark far out, and the centre too.", "Densities of states are of both spins, and are converged to about 5%, except beside narrow peaks and in dips. Those at the Fermi level are averaged over about 0.1 eV, so beside a steep edge they take in its tail.", "The rest of the states lies in shells that aren't named, such as most elements' outer s, or in no orbital, as between the atoms. Most metals' empty p shells aren't projected on, so their neighbours' counts and shares take in part of that weight.", "These states are calculated without spin–orbit coupling, which would split Ta 5d.", "The remaining notes are on the crystal's structure and ground state.", "r²SCAN can give a metal moments that are too large, or that the real one lacks, and can choose the wrong order."], "caution": "The crystal's structure or ground state is in some doubt; see the notes after the results.", "structure": {"cell": {"a": 4.41, "b": 13.265, "c": 6.253}, "sites": [["Ta", "4k", 0, 0, 0.2441], ["Ta", "8n", 0, 0.3293, 0.2381], ["Mn", "4i", 0, 0.1614, 0], ["Ru", "2b", 0.5, 0, 0], ["Ru", "2c", 0.5, 0, 0.5], ["Ru", "4j", 0, 0.1656, 0.5]], "relaxed_in": "r²SCAN", "starting_structure": "a calculated one from the Alexandria database"}, "values": {"filled_shells": {"Ta 5d": {"electrons_per_atom": 3.9, "centre_eV": -3.44, "lower_mark_eV": -5.5, "upper_mark_eV": -1.1}, "Mn 3d": {"electrons_per_atom": 6.0, "centre_eV": -2.09, "lower_mark_eV": -4.1, "upper_mark_eV": -0.6}, "Ru 4d": {"electrons_per_atom": 7.3, "centre_eV": -3.72, "lower_mark_eV": -5.5, "upper_mark_eV": -1.8}}, "states_at_the_fermi_level_per_eV_per_atom": 0.74, "mean_states_per_eV_per_atom_in_ranges_from_the_fermi_level": {"−1.5 to 0 eV": 0.5, "−0.3 to 0 eV": 0.63, "0 to 0.3 eV": 0.9, "0 to 1.5 eV": 1.27}, "shares_at_the_fermi_level_percent": {"Ta 5d": 42, "Mn 3d": 25, "Ru 4d": 25, "the rest": 8}, "states_at_the_fermi_level_per_eV_per_atom_of_its_element": {"Ta 5d": 0.61, "Mn 3d": 1.13, "Ru 4d": 0.55}}, "ground_state": {"method": "r²SCAN", "program": "our DFT code", "energy_above_hull_meV_per_atom": 62, "magnetic_order": "ferromagnetic", "kind_of_order_is_decided_in_this_method": false}, "notes_on_the_results": {"notes": ["Within 1.5 eV of the Fermi level the density of states, per eV and atom and averaged over about 0.1 eV, is highest (1.45) at +0.65 eV. Within 1.5 eV of the Fermi level it is lowest (0.25) at −0.65 eV.", "The remaining notes are on the crystal's structure and ground state.", "The magnetic order is undecided, since the lowest states are too close to rank with confidence."]}, "run_times": {"this_property": ["Our DFT code, r²SCAN single point with density of states (12 atoms, 486 k-points, 2,816-point k-mesh for the density of states, spin-polarised): 2.8 min on 16 vCPUs (Intel Xeon)."]}}